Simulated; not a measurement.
{"property": "core-level binding energies and their shifts (XPS)", "surface": "bare C54-TiSi₂(001)", "species": "CF3 (trifluoromethyl radical), adsorbed whole. 1 of its F is bonded to 1 Ti of the surface; its C is bonded to 1 Si of the surface.", "structure_from": "r²SCAN+rVV10 in our DFT code relaxed it, after a search with a learned potential. It's the lowest structure found in which the adsorbate stays whole, and its reactions, which may lead lower, weren't searched for. In that functional it lies at -2.72 eV from the clean slab and the free adsorbate.", "series": ["Core levels after adsorption of CFx on bare C54-TiSi₂(001), changing the number of F", "Core levels after adsorption of CF3 on bare silicides and aluminides, changing the compound"], "slab": "The slab was cut from the bulk crystal, with 4 atomic layers. The lowest 2 are held at the bulk's places. Here its cell has 32 Ti, 64 Si, C and 3 F in all, on 1.57 nm², which makes 0.64 of the added species per nm². This four-layer slab takes a slight (2×1) distortion, which is calculated and not a measured one. The clean face is metastable, as a rearranged form of a slab of 96 atoms lies about 1.1 eV lower in r²SCAN+rVV10.", "definition": "A binding energy is the energy that takes one electron out of that atom's core shell, with the other electrons relaxed and the nuclei held, as in the main line of an X-ray photoelectron spectrum (XPS). It counts from the Fermi level. For a shift from a gas, the clean face's work function is added. A shift is this line less the other, so that a positive one is a higher binding energy. Its initial-state part is the change in the depth of the shell's Kohn–Sham level without a hole, and its final-state part is the rest, which is negative where the hole is better screened. Satellites, multiplets and vibrations are left out.", "method": "Plane-wave PAW DFT in VASP 6.6.1, in r²SCAN, RPBE and PBEsol, all on that one structure, with a cutoff of 450 eV, real-space projectors, Gaussian smearing of 0.15 eV, a Γ-centred 3×3 mesh, and the Coulomb kernel cut off across the vacuum. The PAW files are Ti_sv, Si_GW, C and F. Each energy is the difference of two self-consistent total energies, with and without the hole (ΔSCF). The hole is spherical and has no spin, and the rest of the core is frozen. The runs have no spin. The electron goes to the Fermi level. Our own classical correction, for a charge and its mirror image with the calculated dipole, takes out the repulsion of the hole's periodic images. Charges are Bader's, from critic2, and count the hole's own. They're only a rough guide to a shift, since a hole makes its atom's basin swell, and the border between two atoms of one element moves easily. So a species' gain of Bader electrons overstates what the hole draws from the slab, most of all where its atom is bonded to the surface. A bond here is a distance within about 0.4 Å of the sum of two covalent radii.", "scale": "The calculation gives only differences, so each functional is made to match one measured line of each element, which no shift depends on: F 1s at 694.31 eV in HF gas (as given by Beach, 1985); C 1s at 290.84 eV in CH4 gas (as given by Wang and Chong, 2025); Ti 2p3/2 at 453.8 eV from the Fermi level in titanium (as given by the X-Ray Data Booklet); Si 2p3/2 at 107.1 eV in SiH4 gas (our estimate from the 107.3 eV that Ozaki et al., 2016 give for Si 2p, which we take for the doublet's centre).", "known_errors": "Our lab check was on faces of metals, clean and with atoms or small molecules. r²SCAN missed 19 measured shifts of the substrate's own top atoms by 0.07 eV on average, or 20% of their mean size (RPBE by 0.06 eV and PBEsol by 0.06 eV), and by 0.1 at most, and had the right sign in 15 of the 15 of 0.2 eV or more. It missed 34 binding energies by 0.20 eV on average, or 0.05% (RPBE by 0.26 eV and PBEsol by 0.27 eV), and by 0.7 at most. In a change of those from one species or surface to another it missed by 0.29 eV, or 23% of the changes' mean size. That met our own marks. It had no case like this one, with such a species on this sort of substrate, so these values' errors may be larger. The scale of Ti is set in a metallic crystal, and carries over to other materials less well. On such scales r²SCAN's binding energies of gases were off from measurements by -0.1 to +0.1 eV for Sn, -1.2 to -0.3 eV for Ti, -1.1 to -0.3 eV for Cr, +0.3 to +0.4 eV for Fe and +0.2 to +0.9 eV for Co (at most 0.3%), and no other element was tested. A distance between such a line and another element's has that error too, and shifts between like compounds should be surer. On the molecules by which we chose the PAW files, r²SCAN's shifts differed on average from those of all-electron PySCF, whose whole core relaxes, by 0.03 eV for F (3%; 8 molecules; 0.01 eV in the final-state part alone), 0.05 eV for C (1%; 10 molecules; 0.03 eV in the final-state part alone), 0.09 eV for Ti (3%; 3 molecules; 0.10 eV in the final-state part alone) and 0.18 eV for Si (7%; 6 molecules; 0.11 eV in the final-state part alone). In tests on Al, Cu or Ru, a line moved by 0.02 eV on average and 0.07 at most with the holes twice as far apart, at the same coverage (6 holes, in PBEsol); by 0.01 eV on average and 0.02 at most with a finer k-mesh (6 holes, in PBEsol); by 0.04 eV on average and 0.14 at most with a cutoff of 600 eV and exact projectors (6 holes, in r²SCAN). At the top of a tall species the holes' distance moved one by 0.11 eV. No thicker slab of a metal was tested. No shift of a surface species from a free molecule was checked against measurements, and such a one also has the error of the face's vacuum level. The lines are for this coverage, and include the field of the species in the other cells. In three PBEsol tests outside metals, a quarter of the coverage moved a line by 0.14 to 0.37 eV, or 14 to 27% of the species' change to the vacuum level. A line also depends on its structure: bonds 0.02 Å shorter moved one molecule's Hf 4f by 0.22 eV.", "substrate": {"about": "Its own lines are of a hole in a supercell of 108 atoms of the bulk crystal, at the slab's calculated lattice. The scales' crystals have lattices of their own, so even a pure metal's line can differ a little from the one that sets its scale.", "binding_energy_eV": {"Ti 2p3/2": {"r²SCAN": 453.35, "RPBE": 453.39, "PBEsol": 453.36}, "Si 2p3/2": {"r²SCAN": 98.97, "RPBE": 99.08, "PBEsol": 99.16}}, "clean_face's_work_function_eV": {"r²SCAN": 3.76, "RPBE": 3.66, "PBEsol": 3.84}, "work_function_with_the_species_in_r²SCAN_eV": 3.93}, "lines": [{"line": "F 1s", "atom": "F1", "which_is": "F in CF3, bonded to C, and to Ti of the surface", "atoms_like_it_with_itself": 1, "bond_lengths_ang": {"C": [1.46], "surface Ti": [2.24]}, "height_over_the_clean_face's_outermost_heavy_atom_ang": 2.0, "binding_energy_eV": {"r²SCAN": 687.29, "RPBE": 687.11, "PBEsol": 687.22}, "shifts": [{"from": "free HF's F bonded to H", "eV": {"r²SCAN": -3.26, "RPBE": -3.54, "PBEsol": -3.25}, "initial-state_part_in_r²SCAN_eV": 1.45, "final-state_part_in_r²SCAN_eV": -4.71}], "in_r²SCAN": {"bader_charge_without_and_with_the_hole_e": [-0.67, 0.0], "species'_gain_of_bader_electrons_with_the_hole": 0.4, "correction_for_the_hole's_images_already_included_eV": -0.02}}, {"line": "C 1s", "atom": "C2", "which_is": "C in CF3, bonded to 3 F, and to Si of the surface", "atoms_like_it_with_itself": 1, "bond_lengths_ang": {"F": [1.33, 1.36, 1.46], "surface Si": [1.98]}, "height_over_the_clean_face's_outermost_heavy_atom_ang": 2.0, "binding_energy_eV": {"r²SCAN": 290.72, "RPBE": 290.42, "PBEsol": 290.53}, "shifts": [{"from": "free CH4's C bonded to 4 H", "eV": {"r²SCAN": 3.64, "RPBE": 3.24, "PBEsol": 3.54}, "initial-state_part_in_r²SCAN_eV": 6.95, "final-state_part_in_r²SCAN_eV": -3.31}], "in_r²SCAN": {"bader_charge_without_and_with_the_hole_e": [1.17, 0.57], "species'_gain_of_bader_electrons_with_the_hole": 0.63, "correction_for_the_hole's_images_already_included_eV": -0.01}}, {"line": "F 1s", "atom": "F3", "which_is": "F in CF3, bonded to C", "atoms_like_it_with_itself": 2, "bond_lengths_ang": {"C": [1.33]}, "height_over_the_clean_face's_outermost_heavy_atom_ang": 2.9, "binding_energy_eV": {"r²SCAN": 688.04, "RPBE": 687.92, "PBEsol": 687.97}, "shifts": [{"from": "free HF's F bonded to H", "eV": {"r²SCAN": -2.51, "RPBE": -2.73, "PBEsol": -2.49}, "initial-state_part_in_r²SCAN_eV": 1.37, "final-state_part_in_r²SCAN_eV": -3.88}], "in_r²SCAN": {"bader_charge_without_and_with_the_hole_e": [-0.68, 0.02], "species'_gain_of_bader_electrons_with_the_hole": 0.37, "range_of_the_like_atoms'_initial-state_shifts_from_this_one_eV": [0.0, 0.08], "correction_for_the_hole's_images_already_included_eV": -0.05}}, {"line": "Ti 2p3/2", "atom": "Ti4", "which_is": "surface Ti bonded to 8 Si, and to F of the species", "atoms_like_it_with_itself": 1, "bond_lengths_ang": {"Si": "2.57 to 2.96", "species F": [2.24]}, "height_over_the_clean_face's_outermost_heavy_atom_ang": 0.0, "binding_energy_eV": {"r²SCAN": 453.95, "RPBE": 453.94, "PBEsol": 453.91}, "shifts": [{"from": "the substrate's own line", "eV": {"r²SCAN": 0.6, "RPBE": 0.55, "PBEsol": 0.55}, "initial-state_part_in_r²SCAN_eV": 0.96, "final-state_part_in_r²SCAN_eV": -0.36}], "in_r²SCAN": {"bader_charge_without_and_with_the_hole_e": [1.29, 0.9], "correction_for_the_hole's_images_already_included_eV": 0.0}}, {"line": "Si 2p3/2", "atom": "Si5", "which_is": "surface Si bonded to 2 Si and 4 Ti, and to C of the species", "atoms_like_it_with_itself": 1, "bond_lengths_ang": {"Si": [2.49, 2.56], "Ti": [2.6, 2.67, 2.84, 2.95], "species C": [1.98]}, "height_over_the_clean_face's_outermost_heavy_atom_ang": 0.1, "binding_energy_eV": {"r²SCAN": 99.47, "RPBE": 99.54, "PBEsol": 99.62}, "shifts": [{"from": "the substrate's own line", "eV": {"r²SCAN": 0.5, "RPBE": 0.47, "PBEsol": 0.47}, "initial-state_part_in_r²SCAN_eV": 0.44, "final-state_part_in_r²SCAN_eV": 0.06}], "in_r²SCAN": {"bader_charge_without_and_with_the_hole_e": [0.06, -0.56], "correction_for_the_hole's_images_already_included_eV": 0.0}}], "agreement_of_the_functionals": {"shifts_whose_sign_they_agree_on": 5, "shifts_whose_sign_they_disagree_on": 0, "their_mean_span": "0.20 eV, or 10% of the shifts' mean size"}, "clean_face's_top_atoms'_binding_energies_in_r²SCAN_eV": ["Si bonded to 2 Si and 4 Ti, 0.1 Å deep: 99.04", "Ti bonded to 8 Si, 0.1 Å deep: 453.74", "Ti bonded to 10 Si, 2.2 Å deep: 453.35", "Ti bonded to 10 Si, 2.1 Å deep: 453.68", "Si bonded to 2 Si and 5 Ti, 2.2 Å deep: 99.11"], "structure": {"about": "In Å, with z along the outward normal. The atoms with lines are numbered, and the rest of the species and the slab's nearest atoms follow.", "cell_ang": [[12.547, 0.0, 0.0], [-1.763, 12.492, 0.0], [0.0, 0.0, 20.0]], "atoms": ["F1 0.00 0.00 0.00", "C2 -1.42 0.32 -0.08", "F3 -1.59 1.24 0.86", "Ti4 0.91 0.09 -2.04", "Si5 -1.84 0.81 -1.96", "F -2.02 -0.81 0.38", "Si -4.32 0.89 -2.09", "Si -2.20 1.90 -4.24", "Si 0.42 1.40 -4.20", "Si 1.70 -2.37 -2.13", "Si 1.36 -1.22 -4.24", "Ti -2.77 3.24 -2.14", "Si -0.06 2.74 -2.07", "Ti -1.35 -0.71 -4.10", "Si 2.75 2.04 -2.05", "Si 3.62 -0.35 -2.07", "Ti -3.54 -1.59 -2.11", "Si -0.83 -2.30 -2.18", "Ti 3.16 0.83 -4.27", "Si -4.05 -0.23 -4.23"]}, "run_times": ["the ground state of a slab in VASP, in PBEsol and then RPBE and then r²SCAN (100 atoms): 2,086 s on 16 vCPUs (Intel Xeon).", "a core hole of a slab in VASP, in PBEsol and then RPBE and then r²SCAN, 5 runs (100 atoms): 2,602 to 3,491 s each on 16 vCPUs (AMD EPYC, Intel Xeon)."]}